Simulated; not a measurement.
{"formula": "Co2TiGa", "space_group": "Fm-3m", "property": "relaxed structure and ground state", "method": {"name": "PBEsol", "program": "dft", "in_general": "The crystal is relaxed with density functional theory in a plane-wave PAW code, using PBEsol, a GGA functional, with spin. DFT starts from a learned potential's guess (PET-MAD or PET-OMat) where that lies near the starting structure, and from the starting structure too where the guess goes far. A few collinear magnetic orders are tried wherever a moment survives, and the relaxation keeps the starting symmetry unless such an order lowers it. All this is at 0 K, for perfectly ordered crystals, without zero-point energy, spin–orbit coupling, a Hubbard U or long-range dispersion forces."}, "structure": {"cell": {"a": 5.753}, "sites": [["Co", "8c", 0.25, 0.25, 0.25], ["Ti", "4a", 0, 0, 0], ["Ga", "4b", 0.5, 0.5, 0.5]], "relaxed_in": "PBEsol", "starting_structure": "a measured one from the Crystallography Open Database", "before_relaxation": {"space_group": "Fm-3m", "cell": {"a": 5.848}, "sites": [["Co", "8c", 0.25, 0.25, 0.25], ["Ti", "4a", 0, 0, 0], ["Ga", "4b", 0.5, 0.5, 0.5]]}}, "values": {"volume_Å3_per_atom": 11.9, "density_g_per_cm3": 8.21, "formation_energy_eV_per_atom": -0.563, "band_gap_eV": 0.0, "magnetic_order": "ferromagnetic", "net_spin_moment_μB_per_formula_unit": 0.99, "largest_atomic_spin_moment_μB": 0.58}, "measured": ["Measured at an unlisted temperature: a = 5.848 Å (Ooiwa, Journal of the Physical Society of Japan 54, 1581, 1985; COD 1525031). The relaxed volume is 4.8% smaller."], "notes_on_the_results": {"notes": ["Relaxed Co₂TiGa: space group Fm-3m, 4 atoms in the primitive cell, 11.90 Å³ per atom, 8.21 g/cm³", "Neighbours: Co has 4 Ti at 2.49 Å, 4 Ga at 2.49 Å and 6 Co at 2.88 Å. Ti has 8 Co at 2.49 Å and 6 Ga at 2.88 Å. Ga has 8 Co at 2.49 Å and 6 Ti at 2.88 Å.", "Formation energy: −0.563 eV per atom, from ferromagnetic hcp Co (space group P6_3/mmc), ω-Ti (space group P6/mmm; PBEsol puts this form 14 meV per atom lower than hcp Ti) and α-Ga (space group Cmce).", "Magnetism: ferromagnetic, with a net moment of 0.99 μB per formula unit (μ₀M = 0.243 T). The moments within atomic spheres, whose radii are about 0.4 of each atom's shortest bond and so grow with it, are Co 0.58, Ti −0.09 μB.", "This is the lowest state found from eight collinear starts. On the structure relaxed from parallel spins, rougher runs with fewer k-points give the states these energies in meV per Co, by the share of Co–Co pairs that are opposed: parallel, 0; 1/3 at 2.88 Å and 2/3 at 4.07 Å, +5.2; 2/3 at 2.88 Å and 2/3 at 4.07 Å (0.3 μB on Co), +20; 1/3 at 2.88 Å and half at 4.07 Å (0.3 μB on Co), +21. With each relaxed and with the full k-points, the best other state lies 7.6 meV per Co higher. The list leaves out the state without moments, which lies at +24.", "Band gap (PBEsol): none, so it is a metal. The density of states at the Fermi level, averaged over about 0.1 eV, is 0.41 per eV per atom. Its spin polarisation is 82%, in favour of the majority spin."]}, "run_times": {"this_calculation": ["PBEsol single point, 6 runs: from 3 s (4 atoms, 6×6×6 k-mesh, spin-polarised) to 61 s (8 atoms, 2,048 k-points, spin-polarised) on 4 vCPUs, summing to 95 s.", "PBEsol relaxation, 3 runs (spin-polarised): from 5 s (4 atoms, 9×9×9 k-mesh, 5 steps) to 29 s (8 atoms, 392 k-points, 4 steps) on 4 vCPUs, summing to 43 s.", "PBEsol relaxation (8 atoms, 2,048 k-points, spin-polarised, 4 steps): 52 s on 16 vCPUs (Intel Xeon).", "PBEsol single point, 6 runs (spin-polarised, light settings): from 4 s (4 atoms, 9×9×9 k-mesh) to 96 s (16 atoms, 216 k-points) on 4 vCPUs, summing to 2.4 min.", "PBEsol single point with band energies (4 atoms, 16×16×16 k-mesh, bands at 145 k-points, spin-polarised): 23 s on 4 vCPUs (Intel Xeon).", "Together these used 34 vCPU-minutes."]}}